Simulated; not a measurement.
{"formula": "CaCuScSe3", "space_group": "Cmcm", "property": "electric field gradients and quadrupole couplings", "method": {"name": "r²SCAN", "program": "dft", "known_error": "In our tests on 74 crystals, 83 quadrupole couplings of various elements lay typically 10% from the measured ones, and within 25% four times in five, though small ones can be far off."}, "notes": ["The gradients are for atoms at rest. Vzz is the tensor's principal value of largest size. A coupling is the size of eQVzz/h, for the isotope's tabulated quadrupole moment Q (Stone, IAEA, INDC(NDS)-0833, 2021). A site's number counts its element's sites in the structure's order.", "The remaining notes are on the crystal's structure and ground state.", "r²SCAN puts Cu's and Ag's filled d levels too high, so such a compound's gap is typically 0.6 to 1.1 eV too narrow, and can close."], "caution": "Some of these results are doubtful; see the notes after them.", "values": {"sites": {"Ca": {"Vzz_1e21_V_per_m2": -1.18, "asymmetry": 0.87, "isotope": "43Ca", "quadrupole_coupling_size_MHz": 1.17, "highest_NQR_line_MHz": 0.23}, "Cu": {"Vzz_1e21_V_per_m2": 0.98, "asymmetry": 0.13, "Vzz_axis": "along a", "isotope": "63Cu", "quadrupole_coupling_size_MHz": 5.24, "highest_NQR_line_MHz": 2.63}, "Sc": {"Vzz_1e21_V_per_m2": 1.0, "asymmetry": 0.07, "isotope": "45Sc", "quadrupole_coupling_size_MHz": 5.33, "highest_NQR_line_MHz": 1.14}, "Se1": {"Vzz_1e21_V_per_m2": -4.42, "asymmetry": 0.13}, "Se2": {"Vzz_1e21_V_per_m2": 6.75, "asymmetry": 0.24}}}, "structure": {"cell": {"a": 3.895, "b": 13.046, "c": 10.174}, "sites": [["Ca", "4c", 0, 0.2429, 0.25], ["Cu", "4c", 0, 0.5257, 0.25], ["Sc", "4a", 0, 0, 0], ["Se", "4c", 0, 0.9144, 0.25], ["Se", "8f", 0, 0.3622, 0.5626]], "relaxed_in": "r²SCAN", "starting_structure": "a calculated one from the Alexandria database"}, "ground_state": {"method": "r²SCAN", "program": "dft", "energy_above_hull_meV_per_atom": 8, "magnetic_order": "none"}, "notes_on_the_results": {"notes": ["By Löwdin's projections, Cu's d orbitals hold 9.79 electrons, and dxy + dx²−y² − (dxz + dyz)/2 − dz² is −0.01, with z along the axis of Vzz. These counts move charge from anions to cations, so they compare only between sites with like neighbours, and to about 0.03 electron. A positive imbalance makes Vzz more positive, but uneven p orbitals, which aren't counted, often outweigh it.", "Where the asymmetry is near 1, Vzz's sign and axis say little.", "The remaining notes are on the crystal's structure and ground state.", "The crystal lies 8 meV per atom above another structure of this formula, one from Alexandria in space group P2_1/m."]}, "run_times": {"this_property": ["r²SCAN single point with electric field gradients (12 atoms, 180 k-points): 21 s on 4 vCPUs (AMD EPYC).", "r²SCAN single point (12 atoms, 180 k-points): 32 s on 4 vCPUs (AMD EPYC).", "Together these used 3.5 vCPU-minutes."]}}